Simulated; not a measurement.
{"formula": "Li3DySb2", "space_group": "P-3m1", "property": "Mössbauer parameters", "of": {"nucleus": "121Sb"}, "method": {"name": "r²SCAN", "program": "our DFT code", "known_error": "In our tests its isomer shifts missed 16 measured ones by 0.5 mm/s on average, and its quadrupole couplings missed 83 measured ones of various elements, three of them Sb's, by 10% in the median."}, "notes": ["The parameters are for atoms at rest. Velocities are for the γ ray of 37.13 keV. The coupling is eQVzz, for the ground level's tabulated quadrupole moment Q of −543 mb (Stone, IAEA, INDC(NDS)-0833, 2021).", "The isomer shift is against InSb, from the density at the nucleus by a straight line that is fitted to the measured shifts of 16 sites. In our tests that line put InSb itself at +0.47 mm/s, and not at zero. How well it ranks similar crystals hasn't been tested. Any hyperfine field from the 4f moments of Dy is left out.", "Spin–orbit coupling is left out, which can move the gradients at and beside Sb. In our tests it moved some heavy elements' by next to nothing, and Bi's in Bi₂Se₃ by over half.", "The remaining notes are on the crystal's structure and ground state.", "Dy is calculated as trivalent, with its 4f electrons held in the core, so their moment and levels are left out. Its PAW file is pslibrary's, regenerated with an added f projector that was set by agreement with VASP.", "The ground state's values with spin–orbit coupling are our DFT code's without it, plus the changes that VASP finds in r²SCAN, since our DFT code can't add it with our PAW files that hold 4f electrons in the core."], "caution": "The crystal's structure or ground state is in some doubt; see the notes after the results.", "structure": {"cell": {"a": 4.527, "c": 7.172}, "sites": [["Li", "1a", 0, 0, 0], ["Li", "2d", "1/3", "2/3", 0.1475], ["Dy", "1b", 0, 0, 0.5], ["Sb", "2d", "1/3", "2/3", 0.7479]], "relaxed_in": "r²SCAN", "starting_structure": "a calculated one from the Materials Project"}, "values": {"sites": {"Sb": {"isomer_shift_mm_per_s": 1.75, "quadrupole_coupling_mm_per_s": -0.28, "Vzz_1e21_V_per_m2": 0.63, "asymmetry": 0, "Vzz_axis": "along c (towards a neighbouring Li)"}}}, "ground_state": {"method": "r²SCAN", "program": "our DFT code", "energy_above_hull_meV_per_atom": 0, "magnetic_order_without_4f_moments": "none"}, "notes_on_the_results": {"notes": ["By Löwdin's projections, Sb's valence shell holds 1.58 s and 4.46 p electrons, of which the p orbital along the axis of Vzz holds 1.49 electrons, and the two across it 1.48 each on average. These counts move charge from anions to cations, so they compare only between sites with like neighbours, and to about 0.03 electron. In our tests an imbalance of under 0.2 electron followed the gradient poorly. In a few test crystals an s electron was worth about −19 mm/s of shift, and a p electron +1.", "The remaining notes are on the crystal's structure and ground state.", "The ground state's bands, in r²SCAN, touch or overlap only slightly, and that functional can close a real gap."]}, "run_times": {"this_property": ["Our DFT code, r²SCAN single point with electric field gradients (6 atoms, 3,600 k-points): 9 s on 16 vCPUs (AMD EPYC).", "Our DFT code, r²SCAN single point with electric field gradients (6 atoms, 1,728 k-points): 15 s on 4 vCPUs (AMD EPYC).", "Our DFT code, r²SCAN single point (6 atoms, 847 k-points): 12 s on 4 vCPUs (AMD EPYC).", "Together these used 4.2 vCPU-minutes."]}}